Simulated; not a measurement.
{"formula": "LaSiBO5", "space_group": "P3_1", "property": "point defect", "of": {"defect": "N on O's site", "site": ["O", "3a", 0.3324, 0.1414, 0.3137]}, "method": {"name": "DD-RSH-CAM supercell at one k-point, with the atoms held where r²SCAN left them after a search in PBEsol, and corrected for its size", "program": "VASP 6.6.1, with our DFT code for the band gap and the permittivities, and pydefect 0.10.1 for the correction", "known_error": "Four deep acceptors' levels were 0.4 to 1.2 eV deeper than measured."}, "notes": ["Charges from +1 to −1 were calculated, in a supercell of 72 atoms whose images lie 9.6 Å apart. There, at one mean-value k-point, away from Γ, VASP relaxed eleven defect structures with PBEsol, and then, with r²SCAN, the best at each charge that the defect held. A relaxation stops, often at its first step in the second functional, once it is predicted to gain under 4 meV more in the first or 8 meV in the second, and that gain is counted. One that runs out of steps may have up to 50 meV left. The size correction (after Kumagai and Oba) uses a static permittivity of 10.4 to 11.8 by axis. Of three sites it is on the one that is lowest at a charge of −1, by 0.58 and 0.82 eV in PBEsol. Its other charges were started only there, and on another site its levels may differ. Of the five sites that O has, only three were calculated.", "Only the nearest neighbours are listed, so longer bonds may be left out.", "The remaining notes are on the crystal's structure and ground state.", "The gap in r²SCAN is typically 20 to 30% too narrow, by our tests."], "caution": "Some of these results are doubtful; see the notes after them.", "structure": {"cell": {"a": 6.89, "c": 6.738}, "sites": [["La", "3a", -0.0008, 0.4093, 0], ["Si", "3a", -0.002, 0.4135, 0.5016], ["B", "3a", 0.1011, 0.1133, 0.3123], ["O", "3a", -0.0513, 0.9476, 0.4518], ["O", "3a", 0.1348, 0.6068, 0.6611], ["O", "3a", 0.1532, 0.3465, 0.361], ["O", "3a", 0.3324, 0.1414, 0.3137], ["O", "3a", 0.5458, 0.3987, 0.6716]], "relaxed_in": "r²SCAN", "starting_structure": "a measured one from the Crystallography Open Database"}, "values": {"host_band_gap_eV": 9.17, "stable_charges": [1, 0, -1], "transition_levels": [{"charges": "+1/0", "above_valence_band_eV": 1.8, "below_conduction_band_eV": 7.38}, {"charges": "0/-1", "above_valence_band_eV": 3.4, "below_conduction_band_eV": 5.77}]}, "ground_state": {"method": "r²SCAN", "program": "our DFT code", "energy_above_hull_meV_per_atom": 0, "magnetic_order": "none"}, "notes_on_the_results": {"notes": ["VASP then ran DD-RSH-CAM on three of the defect's structures and on the perfect cell, with the atoms held. Those are the states that were stable in r²SCAN or might become so, and the hybrid hasn't tested any other charge. The valence-band top is the perfect cell's highest level, moved by r²SCAN's step from its k-point to the true top, and the gap of 9.2 eV is DD-RSH-CAM's by our DFT code. DD-RSH-CAM's share of exact exchange falls from 100% at short range to 31% at long range, which is the inverse of the crystal's electronic permittivity, and is half way between at 0.3 Å.", "As the Fermi level rises through the gap, the defect's charge goes from +1 to 0, then −1. (+1/0) lies 1.80 eV above the valence-band top and 7.38 eV below the conduction-band bottom. (0/−1) lies 3.40 eV above the valence-band top and 5.77 eV below the conduction-band bottom.", "Counting from the valence-band top, the study from r²SCAN's energies, in HSE06's gap of 7.2 eV, has (+1/0) at 0.45 eV; (0/−1) at 1.97 eV. That puts (+1/0) 6.72 eV and (0/−1) 5.20 eV below HSE06's conduction-band bottom.", "At a charge of −1, it has 1 B at 1.49 Å and 1 Si at 1.68 Å, where O had 1 B at 1.51 Å and 1 Si at 1.66 Å. At a charge of 0, with one unpaired electron and 73% of the atoms' spin on one N, it has 1 B at 1.53 Å and 1 Si at 1.72 Å, where O had 1 B at 1.51 Å and 1 Si at 1.66 Å. At a charge of +1, it has 1 B at 1.62 Å, 1 O at 1.69 Å and 1 Si at 1.72 Å, where O had 1 B at 1.51 Å and 1 Si at 1.66 Å, and one O atom has moved 0.8 Å towards the defect's site.", "At a charge of +1, DD-RSH-CAM leaves a force of 1.0 eV/Å, net of any in the perfect cell, on an atom, so that state might gain up to some tenths of an eV by relaxing.", "Much of the conduction-band bottom lies on La, whose 4f levels r²SCAN misplaces, so the defect's levels are less sure than usual.", "In the study in r²SCAN, the last hole at a charge of +1 is bound hardly more deeply, if at all, than one that traps itself in the perfect crystal, which gains 0.99 eV with its self-interaction avoided. So it may belong or pass to the host, and that charge may not be stable. In our tests on nine oxides of Zn, Cd or main-group metals, DD-RSH-CAM's gap was always wider than the measured one, by 0.7 eV on average. So this gap may be too wide, and levels may lie nearer one edge or both than is given.", "The remaining notes are on the crystal's structure and ground state.", "The crystal's relaxation moved far from the starting structure."]}, "run_times": {"this_property": ["Our DFT code, r²SCAN DFPT permittivity and Born charges with their ground state (24 atoms, 4×4×4 k-mesh, further k-points of its own for the field's response): 15 s on 16 vCPUs (AMD EPYC).", "Our DFT code, RPA@r²SCAN dielectric matrix at one q-point with its ground state (24 atoms, 3 k-points, 1,155 empty bands, 150 eV screening cutoff): 43 s on 16 vCPUs (AMD EPYC).", "Our DFT code, DD-RSH-CAM single point (24 atoms, 18 k-points): 2.1 min on 16 vCPUs (AMD EPYC 7R43).", "Our DFT code, DD-RSH-CAM's screened stand-in single point with band energies (24 atoms, 18 k-points, bands at 6 k-points): 82 s on 16 vCPUs (Intel Xeon 6975P-C).", "Our DFT code, r²SCAN single point (24 atoms, 4×4×4 k-mesh): 14 s on 4 vCPUs (AMD EPYC).", "Our DFT code, HSE06 single point with band energies (24 atoms, 18 k-points, bands at 6 k-points): 1.7 min on 16 vCPUs (AMD EPYC).", "Our DFT code, r²SCAN single point with band energies (24 atoms, 81 k-points, bands at 4 k-points): 20 s on 4 vCPUs (AMD EPYC).", "Our DFT code, r²SCAN DFPT Γ-point phonons, permittivity and Born charges with their ground state (24 atoms, 4×4×4 k-mesh, further k-points of its own for the field's response): 64 s on 16 vCPUs (AMD EPYC).", "pydefect, finite-size charge corrections, 12 runs: 2 to 3 s each on 4 vCPUs, summing to 30 s.", "Its runs, timed or not, include those on the perfect crystal, and the semilocal search for the defect's structures."]}}